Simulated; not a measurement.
{"formula": "NiCoP2S6", "space_group": "C2", "property": "refractive index and optical absorption", "method": {"name": "r²SCAN+rVV10 by independent particles, moved to HSE06's gap, without excitons, local fields, phonons or spin–orbit coupling", "program": "dft", "known_error": "We have no test on magnets, and in our tests on 54 other crystals with direct gaps over 1.2 eV, it missed the refractive index measured below the gap by 3% on average."}, "notes": ["HSE06 can open a false gap in a magnetic chalcogenide, pnictide or intermetallic compound of V, Cr, Fe, Co or Ni that is really a metal, or make a real gap far too wide: in one of our tests three times the measured one.", "The onsets share the error of HSE06's gap. In our tests on 44 magnetic insulators of 3d metals, HSE06 missed the measured gap, mostly an edge of absorption, by 0.7 eV on average, and was usually too wide.", "The remaining notes are on the crystal's structure and ground state.", "Without a U, the gap in r²SCAN+rVV10 of a compound with moments on an open d shell can be several times too narrow.", "r²SCAN+rVV10 can choose the wrong magnetic order, or give one to a crystal that really has none."], "caution": "Some of these results are doubtful; see the notes after them.", "values": {"refractive_index_at_long_wavelengths": 2.55, "electronic_permittivity": 6.5, "refractive_index_at_589_nm": 2.7, "refractive_index_at_589_nm_by_polarisation": {"perpendicular to the ab plane": 2.36, "along b": 2.84, "along a": 2.86}, "birefringence_at_long_wavelengths": 0.418, "birefringence_at_589_nm": 0.509, "abbe_number": 12, "onset_of_direct_absorption_at_1_per_μm_eV": 2.94, "onset_above_band_gap_eV": 0.07, "onset_of_direct_absorption_at_10_per_μm_eV": 3.5, "direct_absorption_at_589_nm_per_μm": 0, "efficiency_of_an_ideal_solar_cell_0.5_μm_thick_by_direct_absorption_percent": 5.2}, "structure": {"cell": {"a": 5.844, "b": 10.13, "c": 6.621, "beta": 107.02}, "sites": [["Ni", "2a", 0, 0, 0], ["Co", "2a", 0, 0.3334, 0], ["P", "4c", 0.0579, 0.6665, 0.1712], ["S", "4c", 0.2405, 0.164, 0.2414], ["S", "4c", 0.2544, 0.4977, 0.241], ["S", "4c", 0.253, 0.3378, 0.7584]], "relaxed_in": "r²SCAN+rVV10", "starting_structure": "a calculated one from the Alexandria database"}, "ground_state": {"method": "r²SCAN+rVV10", "program": "dft", "energy_above_hull_meV_per_atom": 26, "magnetic_order": "antiferromagnetic"}, "notes_on_the_results": {"notes": ["Every transition is moved up by 1.82 eV, which makes the least direct gap 2.89 eV, as in HSE06. The band gap in HSE06 is 2.87 eV, and without phonons nothing is absorbed between the two.", "The transition across r²SCAN+rVV10's least direct gap is weak: its Kane energy 2|p|²/m is 0.01 eV, as a mean over polarisations. The first transition at that point whose mean Kane energy is 1 eV or more lies 2.78 eV higher.", "Some polarisation reaches 1 per μm at 2.93 eV, and each has done so by 2.95 eV. But they don't all reach it at once until 3.14 eV.", "Up to 10 eV, the mean ε₂, smoothed by 0.1 eV, has peaks of 6.2 at 3.9 eV and 9.0 at 7.5 eV.", "Sunlight (AM1.5G) offers 2.6 mA/cm² above the band gap of 2.87 eV, of which a film 500 nm thick on a mirror, with no reflection at its front, absorbs 2.2. With only the radiative loss of a perfect absorber with that gap, a film's efficiency would be 5.2%. That is as uncertain as the absorption near the edge.", "The shift exceeds the gap that it corrects, so the strength of the absorption near the edge is uncertain. Where that absorption is strong, the index is uncertain too, even at long wavelengths. In a magnet one shift for all transitions is crude, and those within an ion's own shell, which colour many such crystals, are missing. Local fields would lower the index and the absorption most for light polarised perpendicular to its layers. In our tests on four layered semiconductors, that index less the one within the layers was 0.2 to 0.6 too high, so a large birefringence may be half the real one, and a small one many times too small or of the wrong sign."]}, "run_times": {"this_property": ["HSE06 single point with band energies (20 atoms, 18 k-points, bands at 8 k-points, spin-polarised): 49 s on 16 vCPUs (AMD EPYC).", "r²SCAN+rVV10 single point with independent-particle optics (20 atoms, 120 k-points, 175 bands, k·p interpolation between the k-points, spin-polarised): 2.6 min on 16 vCPUs (AMD EPYC).", "r²SCAN+rVV10 single point with independent-particle optics (20 atoms, 120 k-points, 1 k-point for the optics, 48 empty bands, spin-polarised): 1.7 min on 16 vCPUs (AMD EPYC).", "Together these used 83 vCPU-minutes."]}}